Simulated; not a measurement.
{"formula": "Na3Mg2SbSe6", "space_group": "C2/m", "property": "effective masses", "method": {"name": "r²SCAN without spin–orbit coupling or phonons, as the bare bands' conductivity masses, averaged over each edge's carriers at 300 K", "program": "The DFT code and BoltzTraP2 26.3.1", "known_error": "In our tests against HSE06 with spin–orbit coupling, r²SCAN's mean masses were 8% off for the electrons of 12 semiconductors and 13% off for the holes of nine, which were mostly too light."}, "notes": ["A carrier's mass is the harmonic mean over directions.", "The distance to the next band is the least at one k-point, among the states within 0.1 eV of the edge.", "Spin–orbit coupling on its heavy atoms can change the masses markedly.", "Coordinates of k are in the reciprocal axes of the conventional cell."], "caution": "Some of these results are doubtful; see the notes after them.", "structure": {"cell": {"a": 6.827, "b": 11.822, "c": 7.293, "beta": 108.18}, "sites": [["Na", "2a", 0, 0, 0], ["Na", "4g", 0, 0.3369, 0], ["Mg", "4h", 0, 0.1669, 0.5], ["Sb", "2d", 0, 0.5, 0.5], ["Se", "4i", 0.2471, 0, 0.715], ["Se", "8j", 0.2345, 0.3377, 0.7182]], "relaxed_in": "r²SCAN", "starting_structure": "a calculated one from the Alexandria database"}, "values": {"electron_mass_mₑ": 0.83, "electron_masses_by_direction_mₑ": {"at 8° from a": 0.56, "along b": 0.79, "at 8° from the normal to the ab plane": 1.9}, "electron_density_of_states_mass_mₑ": 1.4, "effective_density_of_conduction_states_at_300_K_per_cm3": 4.3e+19, "conduction_bottom_at": "near k = (0.64, 0.01, −0.51)", "distance_to_the_next_conduction_band_eV": 2.73, "hole_mass_mₑ": 0.84, "hole_masses_by_direction_mₑ": {"along b": 0.59, "along a": 0.59, "normal to the ab plane": 5.6}, "hole_density_of_states_mass_mₑ": 4.5, "effective_density_of_valence_states_at_300_K_per_cm3": 2.4e+20, "valence_top_at": "near k = (0.24, 0, 0.19)", "distance_to_the_next_valence_band_eV": 0.0}, "ground_state": {"method": "r²SCAN", "program": "dft", "energy_above_hull_meV_per_atom": 7, "magnetic_order": "none"}, "notes_on_the_results": {"notes": ["The valence band comes within 0.02 eV of its top at a point near k = (0.13, 0.38, −0.27) too.", "With spin–orbit coupling the valence top is at Γ, so the holes' masses may differ from these.", "The remaining notes are on the crystal's structure and ground state.", "Without spin–orbit coupling, a narrow gap in r²SCAN of a compound of Sb, Te, Hg or Tl can be too wide as well as too narrow."]}, "run_times": {"this_property": ["r²SCAN single point with band energies, 6 runs (12 atoms, 100 k-points): from 11 s (bands at 63 k-points) to 47 s (bands at 320 k-points) on 16 vCPUs (Intel Xeon), summing to 2.6 min.", "r²SCAN single point with band energies (12 atoms, 100 k-points, bands at 2 k-points): 22 s on 4 vCPUs (Intel Xeon).", "BoltzTraP2, band interpolation and Boltzmann transport (12 atoms, 6 bands, 706 irreducible k-points): 26 s on 4 vCPUs (AMD EPYC).", "Together these used 45 vCPU-minutes."]}}